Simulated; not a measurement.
{"formula": "K3GdCl6", "space_group": "R-3", "property": "refractive index and optical absorption", "method": {"name": "r²SCAN+rVV10 by independent particles, moved to HSE06's gap, without excitons, local fields, phonons or spin–orbit coupling", "program": "dft", "known_error": "We have no test on magnets, and in our tests on 54 other crystals with direct gaps over 1.2 eV, it missed the refractive index measured below the gap by 3% on average."}, "notes": ["In a magnet one shift for all transitions is crude, and those within an ion's own shell, which colour many such crystals, are missing. r²SCAN+rVV10 misplaces the f levels of Gd, so the transitions from or to them are unreliable.", "The onsets rest on HSE06's gap, which is too narrow in such halides, and leave out excitons, which lower a real edge and so take back part of that error. In our tests on five, that gap lay from 1.5 eV under the measured edge of absorption to 0.3 above it.", "Coordinates of k are in the reciprocal axes of the conventional cell.", "The remaining notes are on the crystal's structure and ground state.", "The gap of a halide in r²SCAN+rVV10 is typically 25 to 35% too narrow, by our tests.", "r²SCAN+rVV10 can choose the wrong magnetic order, or give one to a crystal that really has none."], "caution": "The crystal's structure or ground state is in some doubt; see the notes after the results.", "structure": {"cell": {"a": 7.795, "c": 18.364}, "sites": [["K", "3a", 0, 0, 0], ["K", "6c", 0, 0, 0.2784], ["Gd", "3b", 0, 0, 0.5], ["Cl", "18f", 0.0366, 0.2927, 0.5856]], "relaxed_in": "r²SCAN+rVV10", "starting_structure": "a calculated one from the Open Quantum Materials Database"}, "values": {"refractive_index_at_long_wavelengths": 1.55, "electronic_permittivity": 2.42, "refractive_index_at_589_nm": 1.57, "birefringence_at_long_wavelengths": 0.0, "birefringence_at_589_nm": 0.001, "abbe_number": 55, "onset_of_direct_absorption_at_1_per_μm_eV": 6.64, "onset_above_band_gap_eV": 0.04, "onset_of_direct_absorption_at_10_per_μm_eV": 6.7, "direct_absorption_at_589_nm_per_μm": 0, "efficiency_of_an_ideal_solar_cell_0.5_μm_thick_by_direct_absorption_percent": 0.0}, "ground_state": {"method": "r²SCAN+rVV10", "program": "dft", "energy_above_hull_meV_per_atom": 48, "magnetic_order": "ferromagnetic", "kind_of_order_is_decided_in_this_method": false}, "notes_on_the_results": {"notes": ["Every transition is moved up by 1.98 eV, which makes the least direct gap 6.60 eV, as in HSE06. That is also its band gap.", "The transition across r²SCAN+rVV10's least direct gap, at a point near k = (0.48, 0.02, 0.16), is forbidden or nearly so: its Kane energy 2|p|²/m is under 0.01 eV. The first transition at that point whose mean Kane energy is 1 eV or more lies 1.24 eV higher.", "Up to 14 eV, the mean ε₂, smoothed by 0.1 eV, has peaks of 0.46 at 6.8 eV, 2.7 at 8.3 eV, 2.7 at 9.1 eV and 3.7 at 10.9 eV.", "The remaining notes are on the crystal's structure and ground state.", "Another structure of this formula, one from the Materials Project in space group P2_1/c, lies 26 meV per atom below the crystal.", "The magnetic order is undecided, since the lowest states are too close to rank with confidence. The spins lie 7.6 Å or more apart and hardly couple, so they would be paramagnetic at all but the lowest temperatures.", "The gap depends on the order: in r²SCAN+rVV10 and on the same k-points, another state, with opposed spins and no net moment, has a gap that is 0.07 eV wider."]}, "run_times": {"this_property": ["HSE06 single point with band energies (10 atoms, 16 k-points, bands at 3 k-points, spin-polarised): 22 s on 16 vCPUs (Intel Xeon).", "r²SCAN+rVV10 single point with independent-particle optics (10 atoms, 128 k-points, 115 bands, k·p interpolation between the k-points, spin-polarised): 32 s on 16 vCPUs (Intel Xeon).", "r²SCAN+rVV10 single point with independent-particle optics (10 atoms, 128 k-points, 1 k-point for the optics, 43 empty bands, spin-polarised): 51 s on 16 vCPUs (Intel Xeon).", "Together these used 28 vCPU-minutes."]}}